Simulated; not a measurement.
{"material": "monolayer GeSe on In(101)", "family": "contacts to monolayer semiconductors", "design": {"channel": "GeSe", "contact": "In", "face": null}, "system": "monolayer GeSe on In(101)", "channel": "GeSe", "contact": "In", "contact_structure": "body-centred tetragonal", "contact_face": "(101)", "method": "One unstrained sheet on a slab of the contact, relaxed in r²SCAN+rVV10 by our DFT code, with 0.1 eV of Gaussian smearing, from a structure that the learned potential PET-MAD had chosen and relaxed. The free sheet's HSE06 band edges, with spin–orbit shifts from r²SCAN in VASP, are placed by the electrostatic potential at the sheet's innermost atoms. The values are the cells' weighted mean.", "check_against_measurements": {"summary": "Against published spectra of 18 monolayers on clean conductors (such as those of Bruix et al.), hole barriers were 0.20 eV off (root mean square, and 0.64 at worst), and the change from one channel to another 0.13 eV off, while three monolayer transistors' electron barriers (Xing et al. and Liu et al.) were 0.16 to 0.63 eV under the calculated ones. The change from one contact to another is much less sure: in those spectra it was 0.23 eV off, no better than predicting no change (0.20), and in devices, mostly of thicker flakes that were calculated as one sheet, it was 0.34 eV off against 0.42, a gain that rests on one laboratory's series, with only 5 of 14 large calculated changes measured at half their size or more. One more measured contact gave no result, as its relaxation didn't settle. A later comparison, with one spectrum each of MoSSe, WSSe, PtTe₂, phosphorene, arsenene and PbI₂ (such as that of Sakano et al.), was worse: their hole barriers were 0.38 eV off (0.73 for phosphorene), and a change of channel 0.41 eV, against 0.73 for predicting none. Beyond those, only the dichalcogenides of Mo and W, PtSe₂, InSe and GaSe were compared. The other properties, the metallic compounds and most of the other contacts weren't.", "properties": {"electron barrier": {"bar": "missed, with an error of 0.23 eV in a change of contact in spectra, against 0.20 for predicting no change, though it met the bar in devices and, over all the spectra, for a change of channel", "least_change_taken_as_resolved": "0.45 eV"}, "hole barrier": {"bar": "missed, with an error of 0.23 eV in a change of contact in spectra, against 0.20 for predicting no change, though it met the bar in devices and, over all the spectra, for a change of channel", "least_change_taken_as_resolved": "0.45 eV"}}, "failed": {"a barrier's change between two contacts, against spectra": "an error in a change of 0.23 eV, against a bar of 0.40 and 0.20 for predicting no change, though it beat that against devices"}}, "limits": "This is an ideal, clean and static contact to an undoped sheet, unlike a metal that is evaporated straight onto one. The free sheet's edges are moved rigidly, which leaves out the contact's screening of the gap and the mixing of their states. Barriers read from transistors can be far lower. Only pure Fe, Co and Ni have spin, and no charge density wave is looked for, though a contact's free top layer can relax into one. The sheet can shift one thin slab's work function by up to about 0.3 eV.", "definitions": "The electron barrier is the sheet's conduction edge less the Fermi level, and the hole barrier the Fermi level less its valence edge. The spacing is between the two facing planes of atoms. The work of separation parts the two without letting either relax.", "free_sheet": {"structure": "puckered", "lattice_A": [3.768, 4.628], "ionisation_energy_eV": 5.114, "electron_affinity_eV": 3.244}, "values": {"electron_barrier_eV": 0.709, "hole_barrier_eV": 1.161, "work_function_of_slab_underside_eV": 3.932, "vacuum_level_change_on_adding_sheet_eV": 0.208, "rigid_work_of_separation_J_per_m2": 0.544, "spacing_between_outer_planes_A": 3.126}, "cells": [{"contact_thickness": "4 planes", "contact_strains": [0.0198, -0.0193], "area_A2": 104.64, "weight": 0.5, "values": {"electron_barrier_eV": 0.68, "hole_barrier_eV": 1.19, "work_function_of_slab_underside_eV": 3.885, "vacuum_level_change_on_adding_sheet_eV": 0.214, "rigid_work_of_separation_J_per_m2": 0.53, "spacing_between_outer_planes_A": 3.135}, "largest_force_eV_per_A": 0.039, "structure_from_learned_potential": {"cell_A": [[3.768, 4.628, 0.0], [-15.073, 9.256, 0.0], [0.0, 0.0, 27.891]], "symbols": ["Ge", "Ge", "Se", "Se", "Ge", "Ge", "Se", "Se", "Ge", "Ge", "Se", "Se", "Ge", "Ge", "Se", "Se", "Ge", "Ge", "Se", "Se", "Ge", "Ge", "Se", "Se", "In", "In", "In", "In", "In", "In", "In", "In", "In", "In", "In", "In", "In", "In", "In", "In", "In", "In", "In", "In", "In", "In", "In", "In", "In", "In", "In", "In", "In", "In", "In", "In", "In", "In", "In", "In", "In", "In", "In", "In", "In", "In", "In", "In"], "positions_A": [[-14.025, 15.844, 18.156], [-12.162, 18.229, 20.852], [-14.022, 16.498, 20.641], [-12.166, 18.785, 18.339], [-10.218, 11.278, 18.166], [-8.361, 13.625, 20.86], [-10.23, 11.902, 20.657], [-8.361, 14.196, 18.339], [-10.269, 15.883, 18.179], [-8.36, 18.218, 20.873], [-10.262, 16.53, 20.648], [-8.361, 18.765, 18.362], [-6.453, 11.273, 18.176], [-4.576, 13.629, 20.891], [-6.463, 11.939, 20.655], [-4.569, 14.193, 18.388], [-2.76, 6.614, 18.151], [-0.845, 8.923, 20.871], [-2.74, 7.239, 20.643], [-0.845, 9.489, 18.36], [-2.722, 11.213, 18.213], [-0.837, 13.592, 20.875], [-2.714, 11.892, 20.68], [-0.846, 14.156, 18.372], [-0.403, -0.203, 15.077], [0.706, 2.867, 15.279], [-2.482, 2.233, 15.18], [-1.467, 5.296, 15.034], [-4.669, 4.455, 15.108], [-3.678, 7.712, 15.327], [-6.732, 6.754, 15.29], [-6.708, 9.77, 14.949], [-9.592, 8.022, 15.461], [-9.517, 11.369, 15.192], [-12.239, 9.731, 15.112], [1.106, 1.358, 12.368], [1.791, 4.724, 12.368], [-1.292, 3.462, 12.368], [-0.607, 6.827, 12.368], [-3.69, 5.565, 12.368], [-6.773, 4.303, 12.368], [-6.088, 7.669, 12.368], [-9.172, 6.406, 12.368], [-8.486, 9.772, 12.368], [-11.57, 8.51, 12.368], [-10.884, 11.876, 12.368], [-12.862, 11.972, 9.716], [-0.872, 1.454, 9.716], [-0.186, 4.82, 9.716], [-3.27, 3.557, 9.716], [-2.584, 6.923, 9.716], [-5.668, 5.661, 9.716], [-4.983, 9.027, 9.716], [-8.066, 7.764, 9.716], [-7.381, 11.13, 9.716], [-10.464, 9.868, 9.716], [-13.547, 8.606, 9.716], [3.317, 4.074, 7.0], [0.234, 2.812, 7.0], [0.919, 6.178, 7.0], [-2.164, 4.915, 7.0], [-5.247, 3.653, 7.0], [-4.562, 7.019, 7.0], [-7.645, 5.757, 7.0], [-6.96, 9.122, 7.0], [-10.043, 7.86, 7.0], [-9.358, 11.226, 7.0], [-12.441, 9.964, 7.0]]}, "structure_after_dft": {"cell_A": [[3.768, 4.628, 0.0], [-15.073, 9.256, 0.0], [0.0, 0.0, 27.891]], "symbols": ["Ge", "Ge", "Se", "Se", "Ge", "Ge", "Se", "Se", "Ge", "Ge", "Se", "Se", "Ge", "Ge", "Se", "Se", "Ge", "Ge", "Se", "Se", "Ge", "Ge", "Se", "Se", "In", "In", "In", "In", "In", "In", "In", "In", "In", "In", "In", "In", "In", "In", "In", "In", "In", "In", "In", "In", "In", "In", "In", "In", "In", "In", "In", "In", "In", "In", "In", "In", "In", "In", "In", "In", "In", "In", "In", "In", "In", "In", "In", "In"], "positions_A": [[-14.011, 15.894, 18.158], [-12.133, 18.251, 20.844], [-14.01, 16.54, 20.681], [-12.131, 18.812, 18.335], [-10.229, 11.267, 18.137], [-8.358, 13.593, 20.838], [-10.237, 11.891, 20.661], [-8.372, 14.19, 18.322], [-10.262, 15.92, 18.188], [-8.352, 18.219, 20.842], [-10.253, 16.521, 20.679], [-8.358, 18.792, 18.34], [-6.485, 11.263, 18.132], [-4.596, 13.594, 20.83], [-6.486, 11.887, 20.643], [-4.595, 14.156, 18.332], [-2.714, 6.675, 18.159], [-0.829, 8.978, 20.829], [-2.714, 7.271, 20.668], [-0.818, 9.544, 18.313], [-2.721, 11.258, 18.138], [-0.84, 13.611, 20.836], [-2.713, 11.89, 20.66], [-0.834, 14.163, 18.338], [-0.404, -0.335, 15.093], [0.542, 2.915, 15.154], [-2.537, 2.062, 15.099], [-1.6, 5.296, 15.048], [-4.69, 4.363, 15.128], [-3.899, 7.704, 15.145], [-6.99, 6.475, 15.119], [-6.575, 9.631, 15.023], [-9.67, 8.11, 15.133], [-9.348, 11.391, 15.112], [-12.281, 9.877, 15.113], [1.106, 1.358, 12.373], [1.791, 4.724, 12.373], [-1.292, 3.462, 12.373], [-0.607, 6.827, 12.373], [-3.69, 5.565, 12.373], [-6.773, 4.303, 12.373], [-6.088, 7.669, 12.373], [-9.172, 6.406, 12.373], [-8.486, 9.772, 12.373], [-11.57, 8.51, 12.373], [-10.884, 11.876, 12.373], [-12.862, 11.972, 9.758], [-0.872, 1.454, 9.758], [-0.186, 4.82, 9.758], [-3.27, 3.557, 9.758], [-2.584, 6.923, 9.758], [-5.668, 5.661, 9.758], [-4.983, 9.027, 9.758], [-8.066, 7.764, 9.758], [-7.381, 11.13, 9.758], [-10.464, 9.868, 9.758], [-13.547, 8.606, 9.758], [3.317, 4.074, 7.071], [0.234, 2.812, 7.071], [0.919, 6.178, 7.071], [-2.164, 4.915, 7.071], [-5.247, 3.653, 7.071], [-4.562, 7.019, 7.071], [-7.645, 5.757, 7.071], [-6.96, 9.122, 7.071], [-10.043, 7.86, 7.071], [-9.358, 11.226, 7.071], [-12.441, 9.964, 7.071]]}}, {"contact_thickness": "5 planes", "contact_strains": [0.0198, -0.0193], "area_A2": 104.64, "weight": 0.5, "values": {"electron_barrier_eV": 0.739, "hole_barrier_eV": 1.132, "work_function_of_slab_underside_eV": 3.98, "vacuum_level_change_on_adding_sheet_eV": 0.203, "rigid_work_of_separation_J_per_m2": 0.559, "spacing_between_outer_planes_A": 3.117}, "largest_force_eV_per_A": 0.033, "structure_from_learned_potential": {"cell_A": [[3.768, 4.628, 0.0], [-15.073, 9.256, 0.0], [0.0, 0.0, 30.614]], "symbols": ["Ge", "Ge", "Se", "Se", "Ge", "Ge", "Se", "Se", "Ge", "Ge", "Se", "Se", "Ge", "Ge", "Se", "Se", "Ge", "Ge", "Se", "Se", "Ge", "Ge", "Se", "Se", "In", "In", "In", "In", "In", "In", "In", "In", "In", "In", "In", "In", "In", "In", "In", "In", "In", "In", "In", "In", "In", "In", "In", "In", "In", "In", "In", "In", "In", "In", "In", "In", "In", "In", "In", "In", "In", "In", "In", "In", "In", "In", "In", "In", "In", "In", "In", "In", "In", "In", "In", "In", "In", "In", "In"], "positions_A": [[-13.982, 15.88, 20.876], [-12.118, 18.269, 23.57], [-13.976, 16.536, 23.362], [-12.122, 18.819, 21.058], [-10.175, 11.305, 20.882], [-8.318, 13.656, 23.577], [-10.191, 11.941, 23.372], [-8.324, 14.234, 21.057], [-10.226, 15.926, 20.897], [-8.316, 18.261, 23.589], [-10.217, 16.572, 23.365], [-8.316, 18.806, 21.08], [-6.415, 11.297, 20.89], [-4.537, 13.652, 23.614], [-6.425, 11.966, 23.371], [-4.531, 14.219, 21.112], [-2.714, 6.652, 20.866], [-0.801, 8.961, 23.586], [-2.696, 7.275, 23.358], [-0.8, 9.527, 21.076], [-2.688, 11.24, 20.928], [-0.802, 13.62, 23.587], [-2.678, 11.913, 23.399], [-0.81, 14.177, 21.084], [-0.36, -0.146, 17.787], [0.756, 2.91, 18.002], [-2.456, 2.255, 17.9], [-1.437, 5.299, 17.752], [-4.666, 4.448, 17.828], [-3.648, 7.679, 18.03], [-6.693, 6.778, 18.008], [-6.712, 9.792, 17.676], [-9.56, 8.037, 18.161], [-9.492, 11.419, 17.915], [-12.192, 9.774, 17.829], [1.106, 1.358, 15.081], [1.791, 4.724, 15.081], [-1.292, 3.462, 15.081], [-0.607, 6.827, 15.081], [-3.69, 5.565, 15.081], [-6.773, 4.303, 15.081], [-6.088, 7.669, 15.081], [-9.172, 6.406, 15.081], [-8.486, 9.772, 15.081], [-11.57, 8.51, 15.081], [-10.884, 11.876, 15.081], [-12.862, 11.972, 12.392], [-0.872, 1.454, 12.392], [-0.186, 4.82, 12.392], [-3.27, 3.557, 12.392], [-2.584, 6.923, 12.392], [-5.668, 5.661, 12.392], [-4.983, 9.027, 12.392], [-8.066, 7.764, 12.392], [-7.381, 11.13, 12.392], [-10.464, 9.868, 12.392], [-13.547, 8.606, 12.392], [3.317, 4.074, 9.724], [0.234, 2.812, 9.724], [0.919, 6.178, 9.724], [-2.164, 4.915, 9.724], [-5.247, 3.653, 9.724], [-4.562, 7.019, 9.724], [-7.645, 5.757, 9.724], [-6.96, 9.122, 9.724], [-10.043, 7.86, 9.724], [-9.358, 11.226, 9.724], [-12.441, 9.964, 9.724], [0.655, 0.804, 7.0], [1.34, 4.17, 7.0], [-1.743, 2.908, 7.0], [-1.058, 6.273, 7.0], [-4.141, 5.011, 7.0], [-3.456, 8.377, 7.0], [-6.539, 7.115, 7.0], [-5.854, 10.48, 7.0], [-8.937, 9.218, 7.0], [-12.02, 7.956, 7.0], [-11.335, 11.322, 7.0]]}, "structure_after_dft": {"cell_A": [[3.768, 4.628, 0.0], [-15.073, 9.256, 0.0], [0.0, 0.0, 30.614]], "symbols": ["Ge", "Ge", "Se", "Se", "Ge", "Ge", "Se", "Se", "Ge", "Ge", "Se", "Se", "Ge", "Ge", "Se", "Se", "Ge", "Ge", "Se", "Se", "Ge", "Ge", "Se", "Se", "In", "In", "In", "In", "In", "In", "In", "In", "In", "In", "In", "In", "In", "In", "In", "In", "In", "In", "In", "In", "In", "In", "In", "In", "In", "In", "In", "In", "In", "In", "In", "In", "In", "In", "In", "In", "In", "In", "In", "In", "In", "In", "In", "In", "In", "In", "In", "In", "In", "In", "In", "In", "In", "In", "In"], "positions_A": [[-13.97, 15.915, 20.893], [-12.099, 18.274, 23.592], [-13.968, 16.556, 23.416], [-12.105, 18.84, 21.071], [-10.166, 11.302, 20.874], [-8.313, 13.642, 23.586], [-10.186, 11.932, 23.396], [-8.321, 14.228, 21.052], [-10.221, 15.944, 20.905], [-8.31, 18.252, 23.59], [-10.212, 16.558, 23.401], [-8.314, 18.809, 21.076], [-6.434, 11.31, 20.874], [-4.548, 13.646, 23.602], [-6.439, 11.945, 23.395], [-4.535, 14.189, 21.091], [-2.695, 6.694, 20.902], [-0.792, 8.987, 23.604], [-2.684, 7.295, 23.421], [-0.786, 9.551, 21.079], [-2.676, 11.284, 20.91], [-0.798, 13.646, 23.596], [-2.671, 11.93, 23.431], [-0.795, 14.198, 21.085], [-0.311, -0.199, 17.841], [0.693, 2.947, 17.896], [-2.433, 2.168, 17.848], [-1.482, 5.336, 17.828], [-4.596, 4.411, 17.906], [-3.765, 7.712, 17.915], [-6.85, 6.548, 17.907], [-6.533, 9.678, 17.769], [-9.569, 8.114, 17.923], [-9.34, 11.423, 17.845], [-12.183, 9.876, 17.869], [1.106, 1.358, 15.097], [1.791, 4.724, 15.097], [-1.292, 3.462, 15.097], [-0.607, 6.827, 15.097], [-3.69, 5.565, 15.097], [-6.773, 4.303, 15.097], [-6.088, 7.669, 15.097], [-9.172, 6.406, 15.097], [-8.486, 9.772, 15.097], [-11.57, 8.51, 15.097], [-10.884, 11.876, 15.097], [-12.862, 11.972, 12.394], [-0.872, 1.454, 12.394], [-0.186, 4.82, 12.394], [-3.27, 3.557, 12.394], [-2.584, 6.923, 12.394], [-5.668, 5.661, 12.394], [-4.983, 9.027, 12.394], [-8.066, 7.764, 12.394], [-7.381, 11.13, 12.394], [-10.464, 9.868, 12.394], [-13.547, 8.606, 12.394], [3.317, 4.074, 9.718], [0.234, 2.812, 9.718], [0.919, 6.178, 9.718], [-2.164, 4.915, 9.718], [-5.247, 3.653, 9.718], [-4.562, 7.019, 9.718], [-7.645, 5.757, 9.718], [-6.96, 9.122, 9.718], [-10.043, 7.86, 9.718], [-9.358, 11.226, 9.718], [-12.441, 9.964, 9.718], [0.655, 0.804, 7.005], [1.34, 4.17, 7.005], [-1.743, 2.908, 7.005], [-1.058, 6.273, 7.005], [-4.141, 5.011, 7.005], [-3.456, 8.377, 7.005], [-6.539, 7.115, 7.005], [-5.854, 10.48, 7.005], [-8.937, 9.218, 7.005], [-12.02, 7.956, 7.005], [-11.335, 11.322, 7.005]]}}], "notes_on_the_results": {"notes": ["in the first cell, the contact's top atoms have rearranged, by up to 0.51 Å over the learned potential's relaxation and DFT's, while the slab's underside was held flat, so the barriers and the step in the vacuum level include any change that this makes in the contact", "in the second cell, the contact's top atoms have rearranged, by up to 0.55 Å over the learned potential's relaxation and DFT's, while the slab's underside was held flat, so the barriers and the step in the vacuum level include any change that this makes in the contact"]}, "run_times": ["starting structure from the learned potential PET-MAD, 2 runs (68 to 79 atoms): 37 to 48 s each on 16 vCPUs (AMD EPYC).", "r²SCAN+rVV10 relaxation in our DFT code, 2 runs (68 to 79 atoms): 602 to 742 s each on 16 vCPUs (AMD EPYC).", "r²SCAN+rVV10 single point in our DFT code, 2 runs (68 to 79 atoms): 103 to 106 s each on 60 vCPUs (AMD EPYC, Intel Xeon).", "r²SCAN+rVV10 single points on the whole and its two parts in our DFT code, 2 runs (68 to 79 atoms): 245 to 255 s each on 16 vCPUs (AMD EPYC)."]}